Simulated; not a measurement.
{"formula": "SrBe2(PO4)2", "space_group": "P2_1/c", "property": "spin–orbit splittings at the band edges", "method": {"name": "r²SCAN with spin–orbit coupling", "program": "dft", "known_error": "In our tests on 11 semiconductors with no atom heavier than tellurium, r²SCAN's split-off energies were typically 5% under the measured ones (in Carrier and Wei, arXiv:cond-mat/0403409), while its gaps are usually too narrow, and its spin splittings have had only one test against measurement (Sakano et al., arXiv:1205.3005)."}, "notes": ["The bands, and so the gap, were made self-consistent with spin–orbit coupling, with no atom moved.", "The crystal has an inversion, which with time reversal keeps every level twofold, so no band's spins are split.", "Coordinates of k are in the reciprocal axes of the conventional cell.", "The remaining notes are on the crystal's structure and ground state.", "The gap in r²SCAN is typically 20 to 30% too narrow, by our tests."], "values": {"r²SCAN_gap_without_the_coupling_eV": 6.54, "r²SCAN_gap_with_the_coupling_eV": 6.54, "valence_top_at": "near k = (0.5, 0.33, 0)", "conduction_bottom_at": "Γ", "valence_spin_splitting_meV": 0, "valence_spin_splitting_coefficient_α_eV_Å": 0, "conduction_spin_splitting_meV": 0, "conduction_spin_splitting_coefficient_α_eV_Å": 0}, "structure": {"cell": {"a": 8, "b": 8.994, "c": 8.414, "beta": 90.13}, "sites": [["Sr", "4e", 0.2443, 0.0877, 0.3906], ["Be", "4e", 0.071, 0.081, 0.7726], ["Be", "4e", 0.4264, 0.693, 0.4366], ["P", "4e", 0.0637, 0.6953, 0.4335], ["P", "4e", 0.4378, 0.0857, 0.7684], ["O", "4e", 0.0095, 0.5879, 0.2997], ["O", "4e", 0.0492, 0.6426, 0.8719], ["O", "4e", 0.0626, 0.1812, 0.9296], ["O", "4e", 0.2392, 0.6617, 0.4914], ["O", "4e", 0.2592, 0.0934, 0.6986], ["O", "4e", 0.4436, 0.1867, 0.9139], ["O", "4e", 0.4438, 0.6385, 0.8649], ["O", "4e", 0.494, 0.5731, 0.3054]], "relaxed_in": "r²SCAN", "starting_structure": "a calculated one from the Materials Project"}, "ground_state": {"method": "r²SCAN", "program": "dft", "energy_above_hull_meV_per_atom": 0, "magnetic_order": "none"}, "notes_on_the_results": {"notes": ["Without the coupling, neither edge is a threefold level that lies clear of the other bands, so no split-off energy is given."]}, "run_times": {"this_property": ["r²SCAN+SOC single point with band energies (52 atoms, 3×3×3 k-mesh, with a search for the band edges over many further k-points): 48 s on 16 vCPUs (AMD EPYC)."]}}